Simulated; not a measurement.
{"formula": "Sr2Cu7", "space_group": "R-3m", "property": "optical response and colour of a metal", "method": {"name": "r²SCAN", "program": "dft", "known_error": "In our tests on 21 metals, its reflectance near 633 nm missed the measured one by 4 percentage points in the median, but by 19 to 28 in copper, TiN and AuAl₂, and in an earlier test by 38 in VN."}, "notes": ["The spectrum is that of independent particles, without local fields or spin–orbit coupling. The free electrons' damping isn't calculated, but taken as 0.1 eV. The transitions between bands are smeared by 0.1 eV, and their lifetimes, which would smooth peaks and dips, are left out.", "A reflectance is a flat surface's at normal incidence, and the colour is that of its mirror reflection in daylight. They and ε are means over polarisations. The film is free-standing and has that mean ε, and the sunlight is AM1.5G. The sphere is far smaller than the wavelength, and a value for a range is a mean over photon energy.", "r²SCAN puts the filled d bands of Cu too high, so any transitions from them begin too low, in a true metal by some tenths of an eV.", "The lowest plasmon is taken as the first energy at which ε₁ rises through zero with an ε₂ under 2, or under 5 if that zero is sharp. The strongest peak of energy loss can lie far higher."], "structure": {"cell": {"a": 5.31, "c": 37.046}, "sites": [["Sr", "6c", 0, 0, 0.3512], ["Sr", "6c", 0, 0, 0.449], ["Cu", "3a", 0, 0, 0], ["Cu", "6c", 0, 0, 0.114], ["Cu", "6c", 0, 0, 0.2208], ["Cu", "9d", 0.5, 0, 0.5], ["Cu", "18h", 0.163, 0.837, 0.9398]], "relaxed_in": "r²SCAN", "starting_structure": "a guess, made by putting other elements into a known structure and scaling its cell"}, "values": {"unscreened_plasma_energy_of_free_electrons_eV": 3.47, "least_unscreened_plasma_energy_over_polarisations_eV": 3.32, "polarisation_of_plasmon_and_onset": "along c", "lowest_plasmon_eV": 7.3, "interband_onset_eV": null, "reflectance_percent": {"450 nm": 54, "550 nm": 57, "633 nm": 69, "650 nm": 71}, "permittivity_at_633_nm": {"ε1": -9.8, "ε2": 8.8}, "interband_ε2": {"0.5 eV": 141, "0.75 eV": 76, "1 eV": 40, "1.25 eV": 22, "1.5 eV": 14, "2 eV": 8.5, "3 eV": 7.4, "5 eV": 4.9}, "plasmonic_quality_−ε1/ε2_at_633_nm": 1.1, "colour_CIELAB": {"L*": 82, "a*": 5, "b*": 6, "C*": 7}, "sunlight_absorbed_by_an_opaque_piece_percent": 29, "daylight_through_a_10_nm_film_percent": 40, "width_of_hyperbolic_range_eV": 0.0, "absorption_of_a_small_sphere_in_water_um2_per_um3": {"400 to 700 nm": 28, "700 to 1350 nm": 3.7}, "mean_interband_ε2_from_800_to_2500_nm": 50}, "ground_state": {"method": "r²SCAN", "program": "dft", "energy_above_hull_meV_per_atom": 56, "magnetic_order": "none"}, "notes_on_the_results": {"notes": ["The free electrons' plasma energy is 3.47 eV (3.3 across c and 3.7 along c). The plasmon is given for light polarised along c, where the crystal conducts best. With the transitions between bands, the lowest plasmon lies at 7.30 eV, where that polarisation's ε₁ rises through zero and ε₂, with the free electrons' part, is 1.8. By axis, the lowest plasmons are: none under 8 eV across c and 7.30 eV along c.", "For light polarised along c, the ε₂ of the transitions between bands is already over 1 at 0.3 eV, the lowest energy that is looked at, so no onset is given. A clear window, in which it stays under 1 just above the plasmon, is looked for only where the plasmon lies under 5 eV.", "At 633 nm, depending on the polarisation, it reflects 68% across c and 71% along c, a contrast of 3 points.", "The absorption of a small sphere of it in water has no strong, clear peak between 0.5 and 5 eV, but rises to 96 μm² per μm³ by 5 eV. The sphere's plasmon needs ε₁ near −3.5 and a small ε₂.", "From 7.80 eV to 8 eV, the highest that is looked at, ε₁ is negative for one polarisation and positive for another, and that is the widest of several such stretches. But to count as hyperbolic it has to be larger in size than ε₂ in both, and no such range is 0.05 eV wide. Within that stretch it comes nearest at 7.99 eV, where ε is −0.26 + 2.2i across c and 0.09 + 1.8i along c."]}, "run_times": {"this_property": ["r²SCAN single point with independent-particle optics (18 atoms, 256 k-points, 264 bands, k·p interpolation between the k-points): 50 s on 16 vCPUs (AMD EPYC)."]}}